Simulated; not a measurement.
{"formula": "Y3TaO7", "space_group": "C222_1", "property": "Seebeck coefficient against doping and temperature", "of": {"carriers": "electrons"}, "method": {"name": "Boltzmann equation at a constant relaxation time, on r²SCAN's bands with spin–orbit coupling", "program": "The DFT code and BoltzTraP2 26.3.1", "known_error": "In our only tests with gaps over 1 eV in r²SCAN, on three oxides and TiCoSb, whose gaps reach 2.2 eV, it fell short of all 14 measured coefficients, typically by a third."}, "notes": ["BoltzTraP2 interpolated the bands from 164 k-points that symmetry leaves distinct, and misses further points near the edges by about 1 meV.", "Each mass is that of one parabolic band with as many electrons and the same conductivity or Seebeck coefficient.", "The values without an axis are for grains of all orientations side by side.", "While one sign of carrier conducts, the coefficient depends on how the relaxation time changes with energy, and not on its length. The second set of values has scattering in proportion to the density of states, which in doped crystals missed measurements by more, nearly always falling short, and sometimes had the wrong sign.", "The highest power factor is sought among the dopings of 10¹⁷ to 10²¹ per cm³ that give the coefficient the carriers' own sign, and leave the Fermi level within 0.5 eV of the gap.", "Doping only moves the Fermi level in the static crystal's bands, which is crude at 10²¹ per cm³. Phonon drag and polarons are left out, and whether the crystal can be so doped or so heated isn't calculated.", "The remaining notes are on the crystal's structure and ground state.", "In a wide-gap oxide of Ti, V, Nb, Ta, Mo or W, the gap in r²SCAN is typically 0 to 15% below the measured edge of absorption, by our tests."], "structure": {"cell": {"a": 7.506, "b": 10.491, "c": 7.431}, "sites": [["Y", "4a", -0.0327, 0, 0], ["Y", "8c", 0.2328, 0.2675, 0.2579], ["Ta", "4a", 0.4982, 0, 0], ["O", "4b", 0, 0.1396, 0.25], ["O", "4b", 0, 0.4331, 0.25], ["O", "4b", 0, 0.8711, 0.25], ["O", "8c", 0.1803, 0.3717, 0.5423], ["O", "8c", 0.2046, 0.3772, 0.9755]], "relaxed_in": "r²SCAN", "starting_structure": "a measured one from the Crystallography Open Database"}, "values": {"net_doping_per_cm3": [1e+18, 1e+19, 1e+20, 1e+21], "seebeck_coefficient_microvolt_per_K": {"300 K": [-585, -389, -209, -73], "600 K": [-694, -496, -302, -125], "900 K": [-743, -545, -348, -158]}, "seebeck_coefficient_with_scattering_by_density_of_states_microvolt_per_K": {"300 K": [-498, -301, -123, -43], "600 K": [-612, -414, -223, -72], "900 K": [-674, -476, -281, -103]}, "seebeck_coefficient_by_axis_microvolt_per_K": {"a": {"300 K": [-556, -360, -181, -59], "600 K": [-667, -470, -276, -108], "900 K": [-722, -524, -327, -142]}, "b": {"300 K": [-568, -372, -192, -54], "600 K": [-667, -469, -274, -93], "900 K": [-711, -513, -316, -123]}, "c": {"300 K": [-597, -401, -219, -80], "600 K": [-706, -508, -313, -134], "900 K": [-753, -554, -357, -166]}}, "conductivity_over_relaxation_time_1e18_per_ohm_m_s": {"300 K": [0.017, 0.16, 1.6, 12], "600 K": [0.013, 0.13, 1.3, 11], "900 K": [0.01, 0.1, 1.0, 8.7]}, "conductivity_over_relaxation_time_by_axis_1e18_per_ohm_m_s": {"a": {"300 K": [0.0064, 0.063, 0.55, 3.2], "600 K": [0.004, 0.04, 0.37, 2.7], "900 K": [0.0028, 0.028, 0.27, 2.2]}, "b": {"300 K": [0.011, 0.11, 1.0, 6.4], "600 K": [0.0075, 0.074, 0.71, 5.0], "900 K": [0.0051, 0.051, 0.5, 3.8]}, "c": {"300 K": [0.032, 0.32, 3.1, 27], "600 K": [0.027, 0.27, 2.7, 24], "900 K": [0.023, 0.23, 2.3, 20]}}, "fermi_level_above_the_conduction_band_bottom_eV": {"300 K": [-0.11, -0.05, 0.02, 0.14], "600 K": [-0.29, -0.17, -0.04, 0.11], "900 K": [-0.49, -0.31, -0.13, 0.08]}, "conductivity_mass_in_electron_masses": {"300 K": [1.7, 1.7, 1.8, 2.3], "600 K": [2.2, 2.2, 2.2, 2.7], "900 K": [2.7, 2.8, 2.8, 3.2]}, "seebeck_mass_in_electron_masses": {"300 K": [2.0, 2.1, 2.2, 2.5], "600 K": [2.4, 2.4, 2.4, 2.4], "900 K": [2.3, 2.3, 2.3, 2.2]}, "highest_power_factor_over_relaxation_time_1e10_W_per_m_K2_s": {"300 K": 8.7, "600 K": 18, "900 K": 22}, "doping_at_that_power_factor_per_cm3": {"300 K": 4e+20, "600 K": 6e+20, "900 K": 7e+20}, "seebeck_coefficient_at_that_power_factor_microvolt_per_K": {"300 K": -125, "600 K": -164, "900 K": -182}, "gap_of_these_bands_eV": 4.02}, "ground_state": {"method": "r²SCAN", "program": "dft", "energy_above_hull_meV_per_atom": 0, "magnetic_order": "none"}, "notes_on_the_results": {"notes": ["The bands have a gap of 4.02 eV, against a gap of 4.09 eV without spin–orbit coupling.", "Within 0.3 eV of their bottom, the conduction bands have minima at Γ (one valley) and at Γ (one valley, 0.20 eV higher)."]}, "run_times": {"this_property": ["r²SCAN+SOC single point with band energies, 3 runs (22 atoms, 36 k-points): from 1.8 min (bands at 38 k-points) to 3.6 min (bands at 134 k-points) on 16 vCPUs (AMD EPYC), summing to 8.4 min.", "BoltzTraP2, band interpolation and Boltzmann transport (22 atoms, 38 bands, 164 irreducible k-points): 8 s on 4 vCPUs (AMD EPYC).", "BoltzTraP2, band interpolation and search for valleys (22 atoms, 38 bands, 164 irreducible k-points): 2 s on 4 vCPUs (AMD EPYC).", "Together these used 2.3 vCPU-hours."]}}